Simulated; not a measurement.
{"formula": "SiOCl2", "space_group": "P-1", "property": "Bader charges", "method": {"name": "r²SCAN+rVV10, with Bader's analysis of the density", "program": "our DFT code", "known_error": "In our tests on over 100 crystals, our DFT code's and VASP's mean charges of an element differed by 0.01 e in the median, and by about 0.3 e at most, in perchlorates, where our DFT code's match a calculation with all the electrons."}, "notes": ["A Bader charge is not an oxidation state: in a salt it's usually smaller, and in an alloy it also counts how the atoms share the space.", "Our own script averages the atoms' charges, and gives any maximum of the density on a bond between two like atoms of a non-metal or metalloid to those atoms.", "The remaining notes are on the crystal's structure and ground state.", "A real form can lie above another if it is made at high pressure or temperature. DFT can also misrank two forms, as r²SCAN puts rutile above anatase, and hcp Co above bcc.", "In a crystal of molecules, the gap in r²SCAN+rVV10 was typically 35 to 45% narrower than by G₀W₀ in our tests."], "structure": {"cell": {"a": 6.316, "b": 8.544, "c": 10.987, "alpha": 78.05, "beta": 78.21, "gamma": 73.6}, "sites": [["Si", "2i", 0.0115, 0.4952, 0.2995], ["Si", "2i", 0.0194, 0.7277, 0.0577], ["Si", "2i", 0.0638, 0.8328, 0.2909], ["O", "2i", 0.0183, 0.5515, 0.1485], ["O", "2i", 0.0395, 0.8553, 0.1435], ["O", "2i", 0.0397, 0.6484, 0.3561], ["Cl", "2i", 0.1788, -0.0035, 0.6246], ["Cl", "2i", 0.263, 0.2945, 0.3349], ["Cl", "2i", 0.2671, 0.1845, 0.015], ["Cl", "2i", 0.2828, 0.5564, 0.6209], ["Cl", "2i", 0.283, 0.6977, 0.9187], ["Cl", "2i", 0.3649, 0.8584, 0.3061]], "relaxed_in": "r²SCAN+rVV10", "starting_structure": "a measured one from the Crystallography Open Database"}, "values": {"mean_charges_e": {"Si": 3.2, "O": -1.68, "Cl": -0.76}, "mean_basin_volumes_Å3": {"Si": 3.4, "O": 17.8, "Cl": 34.1}}, "ground_state": {"method": "r²SCAN+rVV10", "program": "our DFT code", "energy_above_hull_meV_per_atom": 38, "magnetic_order": "none"}, "notes_on_the_results": {"notes": ["The basins leave out 2% of the cell, where the density is under 0.001 electrons per bohr³.", "The remaining notes are on the crystal's structure and ground state.", "Another structure of this formula, a measured one (COD 7028093) in space group P-1 too, made of separate Si₄O₄Cl₈ molecules, lies 22 meV per atom below the crystal."]}, "run_times": {"this_property": ["Our DFT code, r²SCAN+rVV10 single point with Bader charges (24 atoms, 72 k-points): 23 s on 16 vCPUs (AMD EPYC)."]}}